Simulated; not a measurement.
{"formula": "C16H24Mn2N2O10", "space_group": "P-1", "property": "effective masses", "method": {"name": "r²SCAN+rVV10 without spin–orbit coupling or phonons, as the bare bands' conductivity masses, averaged over each edge's carriers at 300 K", "program": "The DFT code and BoltzTraP2 26.3.1", "known_error": "We have no test on magnets or on bands as narrow as its electrons' and holes', whose masses depend strongly on the functional, and whose real carriers often hop as small polarons."}, "notes": ["A carrier's mass is the harmonic mean over directions.", "The distance to the next band is the least at one k-point, among the states within 0.1 eV of the edge.", "The moments are held in their order, which a real crystal may have lost at 300 K. Another order, even of nearly the same energy, can halve or double a heavy mass.", "Values are capped at 50 mₑ. A heavier mass is only rough, and the interpolation's noise can make it far too light.", "Coordinates of k are in the reciprocal axes of the conventional cell.", "The remaining notes are on the crystal's structure and ground state.", "Without a U, the gap in r²SCAN+rVV10 of a compound with moments on an open d shell can be several times too narrow.", "r²SCAN+rVV10 can choose the wrong magnetic order, or give one to a crystal that really has none."], "caution": "Some of these results are doubtful; see the notes after them.", "structure": {"cell": {"a": 6.412, "b": 7.955, "c": 10.248, "alpha": 100.66, "beta": 102.93, "gamma": 105.63}, "sites": [["N", "2i", 0.0508, 0.2819, 0.0418], ["H", "2i", 0.0184, 0.5108, 0.8386], ["H", "2i", 0.06, 0.4021, 0.3783], ["H", "2i", 0.051, 0.9889, 0.7633], ["H", "2i", 0.2553, 0.205, 0.83], ["H", "2i", 0.2442, 0.6479, 0.9893], ["H", "2i", 0.2454, 0.4579, 0.6912], ["H", "2i", 0.1829, 0.7308, 0.8404], ["H", "2i", 0.3431, 0.491, 0.1672], ["H", "2i", 0.2493, 0.0463, 0.9296], ["H", "2i", 0.2837, 0.2914, 0.225], ["H", "2i", 0.3958, 0.5508, 0.584], ["H", "2i", 0.3921, 0.2962, 0.0808], ["Mn", "2i", 0.3982, 0.9693, 0.3541], ["C", "2i", 0.0218, 0.8393, 0.0813], ["C", "2i", 0.039, 0.4165, 0.4821], ["C", "2i", 0.1091, 0.6483, 0.9035], ["C", "2i", 0.1431, 0.0961, 0.8579], ["C", "2i", 0.1479, 0.7505, 0.5205], ["C", "2i", 0.2598, 0.4342, 0.5859], ["C", "2i", 0.281, 0.3434, 0.1331], ["C", "2i", 0.3357, 0.2707, 0.5562], ["O", "2i", 0.1448, 0.7891, 0.4063], ["O", "2i", 0.2299, 0.896, 0.1452], ["O", "2i", 0.2876, 0.1842, 0.4309], ["O", "2i", 0.2976, 0.8351, 0.6342], ["O", "2i", 0.4496, 0.2341, 0.6578]], "relaxed_in": "r²SCAN+rVV10", "starting_structure": "a measured one from the Crystallography Open Database"}, "values": {"electron_mass_mₑ": 4.4, "electron_masses_by_direction_mₑ": {"at 7° from [110]": 2.1, "at 21° from [1−10]": 5.7, "at 9° from the normal to the ab plane": 25}, "electron_mass_within_layers_mₑ": 3.1, "electron_density_of_states_mass_mₑ": 4.4, "effective_density_of_conduction_states_at_300_K_per_cm3": 2.3e+20, "conduction_bottom_at": "zone-boundary point k = (0, 0.5, 0)", "distance_to_the_next_conduction_band_of_its_spin_eV": 0.04, "hole_mass_mₑ": 6.9, "hole_masses_by_direction_mₑ": {"at 10° from [110]": 3.1, "at 2° from [1−10]": 8.7, "normal to the ab plane": "over 50"}, "hole_mass_within_layers_mₑ": 4.6, "hole_density_of_states_mass_mₑ": 6.7, "effective_density_of_valence_states_at_300_K_per_cm3": 4.4e+20, "valence_top_at": "Γ", "distance_to_the_next_valence_band_of_its_spin_eV": 1.35}, "ground_state": {"method": "r²SCAN+rVV10", "program": "dft", "energy_above_hull_meV_per_atom": 122, "magnetic_order": "antiferromagnetic"}, "notes_on_the_results": {"notes": ["Holes, whose edge lies at Γ: 3.13 mₑ at 10° from [110], 8.71 at 2° from [1−10] and 50000 normal to the ab plane, with a harmonic mean of 6.91. Within the layers the mass runs from 3.13 mₑ at 10° from [110] to 8.71 at 2° from [1−10], with a harmonic mean of 4.60. Their density-of-states mass, with all bands and valleys, is 6.74 mₑ. At the edge's own wavevector, the next band of its spin lies 1.47 eV lower. Among the states within 0.1 eV of the edge, that vertical distance falls to about 1.35 eV.", "The gap of these bands, 2.62 eV, is well under HSE06's, 4.45, so their edges may be other states than the real ones, or have other shapes."]}, "run_times": {"this_property": ["r²SCAN+rVV10 single point with band energies, 4 runs (54 atoms, 96 k-points, spin-polarised): from 99 s (bands at 62 k-points) to 3.9 min (bands at 320 k-points) on 16 vCPUs (AMD EPYC), summing to 12 min.", "BoltzTraP2, band interpolation and Boltzmann transport (54 atoms, 8 bands, 314 irreducible k-points): 3 s on 4 vCPUs (AMD EPYC).", "Together these used 3.3 vCPU-hours."]}}